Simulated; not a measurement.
{"series": "CH3NCHC(CH2)OH*, on the clean faces of conductors", "what_changes": "the face", "about": "These values are gathered from the members' own records, and the series may have further members that aren't given here. A pair of members is compared in the methods that have both. The methods disagree on it if two put it in opposite orders, each by more than any stated margin, and it's otherwise too close to tell if one is within that margin. Signs are counted likewise. A percentage is null where the mean size is within the margin. Agreement between methods doesn't show that they're right.", "quantities": [{"quantity": "the energy of CH3NCHC(CH2)OH(g) → CH3NCHC(CH2)OH*, in eV", "methods_and_checks": ["Plane-wave PAW DFT. rev-vdW-DF2 made the structures and vibrations, from starts that learned potentials proposed, and r²SCAN+rVV10, optB88-vdW and RPBE are single points on those structures. optB88-vdW is close kin to rev-vdW-DF2, so their agreement shows little, and RPBE has no dispersion, so it binds large fragments too weakly. A star marks what is adsorbed. Each fragment is alone in its cell on a clean face, where a film that grows is crowded and rough. Energies are electronic, with no zero-point energy unless they say so. Against 9 binding energies of H, O and small molecules on Ru, Rh and Ir, derived from measurements, the mean absolute error was 0.33 eV (29% of the mean size) in rev-vdW-DF2, 0.49 (43%) in r²SCAN+rVV10, 0.33 (29%) in optB88-vdW and 0.29 (25%) in RPBE. In rev-vdW-DF2, all of them were too strong. RPBE's error is mostly that of NH₃ and two alkanes, which it binds too weakly or not at all. In rev-vdW-DF2, 7 differences between them of over 0.2 eV (0.61 on average) were 25% off, and 100% had the right sign. So rev-vdW-DF2 missed our pass mark (0.2 eV and 25%, with differences under 50% off and 85% right in sign). Trends between faces are barely tested. No measured case had a halogen, a precursor or a large ligand, or was on Mo or a compound."], "members": [{"member": "NiSi(010)", "rev-vdW-DF2": -2.71, "r²SCAN+rVV10": -3.23, "optB88-vdW": -2.68, "RPBE": -1.23}, {"member": "δ-Ni₂Si(100)", "rev-vdW-DF2": -2.06, "r²SCAN+rVV10": -2.39, "optB88-vdW": -2.03, "RPBE": -0.78}], "agreement": {"margin": 0.05, "all methods but RPBE": {"on_each_member's_sign": {"agree": 2, "disagree": 0}, "on_each_pair's_order": {"agree": 1, "disagree": 0}}, "all methods": {"on_each_member's_sign": {"agree": 2, "disagree": 0}, "on_each_pair's_order": {"agree": 1, "disagree": 0}}, "r²SCAN+rVV10 against rev-vdW-DF2": {"on_each_member's_sign": {"agree": 2, "disagree": 0}, "on_each_pair's_order": {"agree": 1, "disagree": 0}, "mean_difference": -0.425, "mean_absolute_difference_as_percent_of_the_mean_size": 17.8, "mean_absolute_difference_in_changes_between_members_as_percent_of_their_mean_size": 29.2}, "optB88-vdW against rev-vdW-DF2": {"on_each_member's_sign": {"agree": 2, "disagree": 0}, "on_each_pair's_order": {"agree": 1, "disagree": 0}, "mean_difference": 0.03, "mean_absolute_difference_as_percent_of_the_mean_size": 1.3, "mean_absolute_difference_in_changes_between_members_as_percent_of_their_mean_size": 0.0}, "RPBE against rev-vdW-DF2": {"on_each_member's_sign": {"agree": 2, "disagree": 0}, "on_each_pair's_order": {"agree": 1, "disagree": 0}, "mean_difference": 1.38, "mean_absolute_difference_as_percent_of_the_mean_size": 57.9, "mean_absolute_difference_in_changes_between_members_as_percent_of_their_mean_size": 30.8}}}]}